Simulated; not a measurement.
{"formula": "Hf2CuSi4", "space_group": "Cmcm", "property": "pair of antisites", "of": {"defect": "Cu and Si on each other's sites", "charge": 0}, "method": {"name": "r²SCAN supercell, relaxed in a fixed cell", "program": "dft", "known_error": "It wasn't checked against measurement; in our tests larger cells changed it by up to 0.52 eV, and may change it by more where the two atoms aren't neighbours or leave their sites."}, "notes": ["Two nearby atoms of unlike elements, from among Cu, Hf and Si, were exchanged in a supercell of 70 atoms that repeats every 8.2 Å, and all atoms were relaxed in the fixed cell.", "An element's sites are numbered in the order in which the structure lists them.", "The values leave out spin–orbit coupling."], "values": {"energy_to_exchange_two_nearby_atoms_eV": 0.73}, "structure": {"cell": {"a": 3.662, "b": 32.474, "c": 3.654}, "sites": [["Hf", "4c", 0, 0.0468, 0.25], ["Hf", "4c", 0, 0.3236, 0.25], ["Cu", "4c", 0, 0.75, 0.25], ["Si", "4c", 0, 0.203, 0.25], ["Si", "4c", 0, 0.4759, 0.25], ["Si", "4c", 0, 0.6122, 0.25], ["Si", "4c", 0, 0.8876, 0.25]], "relaxed_in": "r²SCAN", "starting_structure": "a calculated one from the Materials Project"}, "ground_state": {"method": "r²SCAN", "program": "dft", "energy_above_hull_meV_per_atom": 3, "magnetic_order": "none"}, "notes_on_the_results": {"notes": ["The cheapest pair is Cu–Si2 (7.56 Å), whose exchange takes 0.73 eV.", "The mean distance to the atoms that were nearest to each site goes from 2.48 to 2.51 Å with Si on Cu's site (4 Cu and 4 Si) and from 2.59 to 2.58 Å with Cu on Si2's site (4 Hf and 2 Si, which end at 2.28 to 2.73 Å).", "A learned potential (PET-OMat) gave DFT its first guesses, and found no other low minimum by pushing the atoms around this pair, leaving aside any in which it goes back. Also relaxed: Cu–Si4 (4.47 Å), 0.42 eV higher; Cu–Si3 (4.48 Å), 0.52 eV higher; Cu–Si1 (2.38 Å), 0.83 eV higher. That comparison is only on the relaxation's coarser k-points. Further pairs were relaxed only with that potential, which puts Hf1–Si2 (2.69 Å), Hf2–Si1 (2.73 Å), Hf2–Si4 (2.77 Å) and 9 more higher, though it can misrank them."]}, "run_times": {"this_property": ["The learned potential PET-OMat, relaxations of a supercell with an antisite pair (70 atoms, 16 defect positions): 31 s on 16 vCPUs (AMD EPYC).", "r²SCAN relaxation in a fixed cell, 5 runs (70 atoms, 16 k-points, 4 steps): 65 to 80 s each on 16 vCPUs (Intel Xeon), summing to 6.2 min.", "r²SCAN single point, 10 runs: from 42 s (14 atoms, 735 k-points) to 6.7 min (70 atoms, 147 k-points) on 16 vCPUs, summing to 24 min.", "r²SCAN single point (14 atoms, 80 k-points): 13 s on 4 vCPUs (Intel Xeon).", "Together these used 8.2 vCPU-hours.", "Its runs, timed or not, include those on the perfect crystal."]}}